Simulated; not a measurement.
{"material": "amorphous Al₀.₈Mg₀.₂O₁.₄ on monolayer MoSe₂", "family": "amorphous insulators on monolayer channels", "design": {"channel": "MoSe2", "host": "Al", "guest": "Mg", "share": 0.2, "nitrogen": 0}, "what": "one periodic stack of amorphous Al₀.₈Mg₀.₂O₁.₄ and monolayer MoSe₂, with two interfaces", "formula": "Al48Mg12Mo12H8O88Se24", "method": "A stack is periodic, with one perfect trigonal prismatic sheet of 12 formula units between the two faces of a film of the insulator. The film was melted and quenched alone by the learned potential PET-MAD, with every mass set to 25 u, and four hydrogens on each face, which extra anions balance (two H₂O in an oxide). Restraints kept it within 21 Å, the anions apart, and each hydrogen on an anion near its face. That potential, with D3's dispersion, laid the sheet on the film and set the stack's height. Then r²SCAN+rVV10 relaxed its atoms for up to about eight steps at Γ, and r²SCAN at one other k-point lined up the sheet and the film's middle by the potentials at their atoms. The insulator's edges are medians over 6 cells of the glass alone, which PET-MAD quenched and r²SCAN relaxed. They are from PBE0 with 1/ε∞ of exact exchange, in one snapshot of PET-MAD's zero-point and 300 K vibrations. The sheet is cut from the 2H crystal, as r²SCAN+rVV10 relaxes that. Its edges are the free sheet's in HSE06, each moved as spin–orbit coupling moves r²SCAN's. The code is our DFT code, but for the crystal, the spin–orbit shifts and the glass's ε∞, which are VASP's.", "check_against_measurements": {"summary": "This method failed its check, against 20 barriers for holes by photoemission on MoS₂ and WS₂ of one or more layers. A change of insulator was 1.31 eV off (root mean square), where 0.5 was allowed and predicting no change gives 1.28. The values were 1.0 eV off, and the worst, one each of TiO₂ and ZnO, 2.5 eV. Three changes of channel on silica were 0.95 eV off, against 0.57. Six conduction edges by internal photoemission were from 0.4 eV too low to 1.4 eV too high. These figures are from before hydrogen was tethered to the anions in the melt. The channel's gap, which the barrier for electrons subtracts, is unchecked, as are the density, the permittivity and the bonds.", "properties": {}}, "caveats": ["The barriers rest on the dipoles of the film's faces, which the potential and the assumed amount of hydrogen set, and the standard errors leave that out. The potential feels no long-range field, and nothing keeps a film unpolarised. So a stack's barriers are for the film's middle, between faces whose own can differ by 2 eV. An insulator that is grown on a sheet may meet it quite differently, and its screening of the sheet's gap isn't included.", "A stack has a gap if r²SCAN gives it over 0.3 eV at its one k-point. The others are averaged in, and the mean is unsound if they are the majority.", "By our own rule, a cell is partly crystallised if its cations' strongest Bragg peak is over half a perfect crystal's. Glassy ones have 0.15 to 0.4 of it, and some lie between.", "The hybrid's gaps of these glasses can miss those of real films by about 2 eV either way. Silica's is 9.9 eV against a measured 8.9 (Afanas'ev and Stesmans, 2000).", "The quick quench leaves defects in some films, such as molecules of water, or silicon with under four anions."], "this_stack": {"electron_barrier_ev": 1.418, "hole_barrier_ev": 3.764, "r2scan_gap_at_one_k_point_ev": 2.0}, "mean_of_all_stacks": {"electron_barrier_ev": 2.07, "hole_barrier_ev": 3.113, "percent_with_a_gap": 100.0}, "partly_crystallised": false, "strongest_bragg_peak_of_the_cations": 0.179, "closest_pair_across_without_hydrogen": {"atoms": "Se–O", "angstrom": 3.01}, "hydrogens_on_no_anion": 0, "oxygens_with_two_or_more_hydrogens": 1, "quench_ps": 15.3, "structure_from_learned_potential": {"lattice_angstrom": [[11.46, 0.0, 0.0], [-5.73, 9.924, 0.0], [0.0, 0.0, 26.407]], "sites_fractional": [["Mo", 0.166, 0.6756, 0.0541], ["Se", 0.8335, 0.3452, 0.9899], ["Se", 0.8308, 0.3411, 0.1154], ["Mo", 0.3315, 0.01, 0.0531], ["Se", 0.9989, 0.6751, 0.9927], ["Se", 0.9981, 0.6761, 0.1165], ["Mo", 0.165, 0.1764, 0.0532], ["Se", 0.8328, 0.8419, 0.99], ["Se", 0.8312, 0.8446, 0.1155], ["Mo", 0.3322, 0.5096, 0.0533], ["Se", 0.9997, 0.1772, 0.9899], ["Se", 0.9966, 0.1748, 0.1154], ["Mo", 0.4979, 0.8426, 0.0519], ["Se", 0.1666, 0.5103, 0.991], ["Se", 0.1651, 0.508, 0.1162], ["Mo", 0.4982, 0.3424, 0.0529], ["Se", 0.1643, 0.0098, 0.9909], ["Se", 0.1654, 0.0102, 0.1161], ["Mo", 0.6654, 0.6766, 0.053], ["Se", 0.3316, 0.343, 0.9904], ["Se", 0.3319, 0.3426, 0.1157], ["Mo", 0.8318, 0.0098, 0.0519], ["Se", 0.4987, 0.6753, 0.9899], ["Se", 0.4992, 0.678, 0.1154], ["Mo", 0.6646, 0.1772, 0.0516], ["Se", 0.3302, 0.8423, 0.9906], ["Se", 0.3335, 0.844, 0.1158], ["Mo", 0.831, 0.5086, 0.0538], ["Se", 0.4967, 0.1761, 0.9895], ["Se", 0.4992, 0.1764, 0.1152], ["Mo", 0.9988, 0.8434, 0.0537], ["Se", 0.6653, 0.5094, 0.9908], ["Se", 0.6641, 0.5096, 0.1158], ["Mo", 0.9989, 0.3429, 0.053], ["Se", 0.6648, 0.0098, 0.9889], ["Se", 0.6643, 0.0106, 0.1131], ["O", 0.1738, 0.7223, 0.808], ["O", 0.8841, 0.7523, 0.5467], ["Al", 0.5415, 0.8278, 0.7336], ["Al", 0.4033, 0.1575, 0.3959], ["O", 0.1799, 0.5389, 0.704], ["O", 0.0078, 0.1419, 0.4004], ["Al", 0.5208, 0.533, 0.5464], ["Al", 0.9613, 0.1385, 0.6119], ["Al", 0.8505, 0.2822, 0.7972], ["Al", 0.6386, 0.2725, 0.6022], ["Al", 0.7205, 0.9623, 0.5678], ["O", 0.8125, 0.375, 0.5992], ["O", 0.7924, 0.8567, 0.3718], ["Al", 0.8597, 0.404, 0.4552], ["O", 0.7111, 0.5734, 0.3537], ["O", 0.6008, 0.2555, 0.728], ["O", 0.893, 0.6902, 0.7817], ["O", 0.7588, 0.9851, 0.2134], ["O", 0.9397, 0.1051, 0.6781], ["Mg", 0.8374, 0.5571, 0.5706], ["O", 0.3749, 0.0196, 0.8288], ["Al", 0.2851, 0.2792, 0.6077], ["O", 0.3977, 0.4884, 0.7519], ["Al", 0.6575, 0.5366, 0.6527], ["O", 0.5302, 0.6069, 0.8472], ["O", 0.6361, 0.987, 0.3082], ["O", 0.3311, 0.1692, 0.6326], ["Al", 0.8752, 0.9834, 0.7247], ["Mg", 0.5862, 0.746, 0.4676], ["Al", 0.1251, 0.1053, 0.4299], ["O", 0.8497, 0.194, 0.3322], ["O", 0.6835, 0.1405, 0.8013], ["Al", 0.9994, 0.2731, 0.7014], ["O", 0.8235, 0.6677, 0.6392], ["O", 0.98, 0.2836, 0.8301], ["O", 0.909, 0.4884, 0.5147], ["O", 0.7076, 0.5399, 0.7163], ["Al", 0.4703, 0.1163, 0.5042], ["O", 0.5126, 0.6834, 0.5355], ["O", 0.8474, 0.9421, 0.6011], ["O", 0.9316, 0.0309, 0.7876], ["O", 0.1279, 0.2865, 0.7429], ["Al", 0.2095, 0.8792, 0.8335], ["O", 0.5353, 0.5407, 0.4655], ["O", 0.9911, 0.7219, 0.3764], ["O", 0.9186, 0.8614, 0.7178], ["O", 0.5821, 0.3659, 0.6392], ["Al", 0.3371, 0.6388, 0.3749], ["O", 0.2782, 0.7145, 0.5272], ["O", 0.8455, 0.2351, 0.73], ["Al", 0.4669, 0.2221, 0.6791], ["Al", 0.4849, 0.7319, 0.8485], ["O", 0.7206, 0.4205, 0.4346], ["Mg", 0.3836, 0.3929, 0.4267], ["Al", 0.6616, 0.1422, 0.7339], ["O", 0.8124, 0.6921, 0.4508], ["O", 0.2171, 0.684, 0.3649], ["Mg", 0.5345, 0.0125, 0.8426], ["O", 0.544, 0.891, 0.5958], ["Al", 0.9601, 0.789, 0.4887], ["O", 0.6615, 0.5072, 0.5388], ["O", 0.6987, 0.2943, 0.3394], ["O", 0.2904, 0.8812, 0.4385], ["O", 0.2849, 0.3035, 0.8225], ["Mg", 0.2601, 0.9977, 0.6027], ["Al", 0.3131, 0.5915, 0.7498], ["O", 0.1184, 0.1907, 0.5836], ["O", 0.6228, 0.9021, 0.8511], ["O", 0.0807, 0.6144, 0.6048], ["O", 0.7078, 0.8949, 0.7501], ["Al", 0.2934, 0.3291, 0.7237], ["O", 0.8204, 0.8216, 0.839], ["Mg", 0.6114, 0.8263, 0.3471], ["O", 0.7194, 0.046, 0.4027], ["Al", 0.8817, 0.318, 0.5494], ["Al", 0.8314, 0.7195, 0.382], ["Al", 0.4514, 0.9265, 0.4194], ["O", 0.4896, 0.0627, 0.3764], ["O", 0.7116, 0.9378, 0.5019], ["Al", 0.6852, 0.4132, 0.7618], ["Al", 0.1984, 0.6198, 0.8517], ["Al", 0.9095, 0.8265, 0.6049], ["O", 0.9686, 0.5024, 0.3101], ["O", 0.2183, 0.5089, 0.8082], ["O", 0.1316, 0.8357, 0.8932], ["O", 0.4201, 0.191, 0.4602], ["O", 0.0759, 0.8712, 0.6215], ["Al", 0.6597, 0.118, 0.3522], ["Al", 0.7676, 0.9301, 0.8173], ["O", 0.5407, 0.0218, 0.4737], ["O", 0.129, 0.9557, 0.8021], ["O", 0.0783, 0.732, 0.503], ["Al", 0.4776, 0.9545, 0.6448], ["Al", 0.8655, 0.0472, 0.365], ["O", 0.0335, 0.3355, 0.6398], ["O", 0.228, 0.0771, 0.3851], ["Al", 0.9554, 0.8703, 0.7925], ["O", 0.6, 0.2166, 0.5424], ["O", 0.2834, 0.4809, 0.3996], ["Al", 0.0421, 0.5945, 0.3642], ["Al", 0.14, 0.5125, 0.6381], ["O", 0.814, 0.2438, 0.2468], ["O", 0.5538, 0.9762, 0.7072], ["Mg", 0.1791, 0.3269, 0.5263], ["Al", 0.4491, 0.456, 0.8127], ["Al", 0.2512, 0.8427, 0.5014], ["Mg", 0.2994, 0.133, 0.7992], ["O", 0.9923, 0.4565, 0.4123], ["Al", 0.6826, 0.5291, 0.4721], ["O", 0.2002, 0.2658, 0.4604], ["O", 0.4804, 0.7871, 0.4095], ["Al", 0.7838, 0.0755, 0.2689], ["O", 0.0239, 0.679, 0.7012], ["O", 0.4538, 0.6621, 0.3242], ["Al", 0.6524, 0.408, 0.3692], ["Al", 0.7146, 0.0731, 0.4684], ["O", 0.4769, 0.3251, 0.3747], ["O", 0.4328, 0.7458, 0.784], ["O", 0.9072, 0.0378, 0.2974], ["Al", 0.877, 0.6918, 0.7118], ["O", 0.5922, 0.4352, 0.8095], ["Mg", 0.7323, 0.626, 0.8385], ["O", 0.3499, 0.7138, 0.8833], ["Al", 0.1413, 0.3289, 0.8094], ["O", 0.359, 0.222, 0.7306], ["O", 0.825, 0.2458, 0.4833], ["Al", 0.4086, 0.7284, 0.5666], ["O", 0.3124, 0.3877, 0.6608], ["O", 0.308, 0.5956, 0.6096], ["O", 0.8653, 0.6171, 0.8869], ["O", 0.0553, 0.9403, 0.4563], ["O", 0.5546, 0.5833, 0.6201], ["O", 0.5368, 0.1282, 0.6422], ["O", 0.3008, 0.8671, 0.6432], ["O", 0.4523, 0.6929, 0.694], ["Mg", 0.1494, 0.884, 0.3993], ["O", 0.3601, 0.3911, 0.5569], ["O", 0.8317, 0.1458, 0.5755], ["Mg", 0.0963, 0.3446, 0.4122], ["O", 0.3284, 0.9876, 0.5379], ["O", 0.0712, 0.418, 0.5395], ["O", 0.8394, 0.428, 0.7851], ["Al", 0.0904, 0.5887, 0.5346], ["O", 0.0424, 0.5227, 0.8823], ["Mg", 0.0092, 0.6097, 0.7717], ["Al", 0.1207, 0.7552, 0.6475], ["Al", 0.412, 0.5659, 0.6502], ["Al", 0.8537, 0.3392, 0.3061], ["H", 0.669, 0.9146, 0.2059], ["H", 0.9079, 0.9602, 0.284], ["H", 0.4521, 0.5828, 0.3116], ["H", 0.8081, 0.2667, 0.2122], ["H", 0.1763, 0.8155, 0.9196], ["H", 0.0107, 0.4271, 0.88], ["H", 0.9064, 0.5595, 0.8844], ["H", 0.9472, 0.7058, 0.8909]]}, "structure_after_r2scan": {"lattice_angstrom": [[11.46, 0.0, 0.0], [-5.73, 9.924, 0.0], [0.0, 0.0, 26.407]], "sites_fractional": [["Mo", 0.1782, 0.7182, 0.0556], ["Se", 0.8455, 0.387, 0.9917], ["Se", 0.8435, 0.3833, 0.1177], ["Mo", 0.3443, 0.0523, 0.0545], ["Se", 0.0095, 0.7165, 0.9942], ["Se", 0.011, 0.7189, 0.1185], ["Mo", 0.1779, 0.2188, 0.0546], ["Se", 0.8453, 0.8848, 0.9912], ["Se", 0.8454, 0.8869, 0.1174], ["Mo", 0.3452, 0.5525, 0.055], ["Se", 0.0121, 0.2197, 0.9913], ["Se", 0.0101, 0.2172, 0.1174], ["Mo", 0.5115, 0.8856, 0.054], ["Se", 0.1791, 0.5524, 0.9925], ["Se", 0.1781, 0.5512, 0.1182], ["Mo", 0.5108, 0.3856, 0.0546], ["Se", 0.1773, 0.0518, 0.9915], ["Se", 0.1783, 0.0526, 0.1177], ["Mo", 0.6789, 0.7195, 0.0548], ["Se", 0.3444, 0.3861, 0.9916], ["Se", 0.3443, 0.3851, 0.1177], ["Mo", 0.8445, 0.0519, 0.0538], ["Se", 0.5122, 0.7183, 0.9916], ["Se", 0.5124, 0.7204, 0.1176], ["Mo", 0.6773, 0.2192, 0.0536], ["Se", 0.3441, 0.8851, 0.992], ["Se", 0.346, 0.8864, 0.1176], ["Mo", 0.8433, 0.551, 0.0557], ["Se", 0.51, 0.2191, 0.9911], ["Se", 0.5115, 0.2188, 0.1172], ["Mo", 0.0114, 0.8858, 0.055], ["Se", 0.6781, 0.5521, 0.9921], ["Se", 0.6766, 0.5521, 0.1181], ["Mo", 0.0116, 0.3853, 0.0548], ["Se", 0.6775, 0.0523, 0.9905], ["Se", 0.6779, 0.0537, 0.1159], ["O", 0.1738, 0.7142, 0.8074], ["O", 0.8811, 0.7408, 0.5464], ["Al", 0.5416, 0.8192, 0.7342], ["Al", 0.4003, 0.1478, 0.3955], ["O", 0.1825, 0.5303, 0.7034], ["O", 0.0034, 0.1285, 0.3999], ["Al", 0.5177, 0.5238, 0.5537], ["Al", 0.9588, 0.1299, 0.6118], ["Al", 0.849, 0.2715, 0.7976], ["Al", 0.6359, 0.261, 0.6025], ["Al", 0.7184, 0.9522, 0.5675], ["O", 0.809, 0.3665, 0.5981], ["O", 0.7869, 0.8456, 0.3703], ["Al", 0.8533, 0.3942, 0.454], ["O", 0.7108, 0.563, 0.3519], ["O", 0.5988, 0.2455, 0.728], ["O", 0.8926, 0.6807, 0.7824], ["O", 0.7455, 0.9665, 0.2145], ["O", 0.9384, 0.0945, 0.6783], ["Mg", 0.8282, 0.5451, 0.5672], ["O", 0.3758, 0.0115, 0.8288], ["Al", 0.2801, 0.2667, 0.6081], ["O", 0.3967, 0.4789, 0.7519], ["Al", 0.656, 0.5255, 0.6546], ["O", 0.528, 0.5977, 0.8476], ["O", 0.633, 0.9779, 0.3086], ["O", 0.3278, 0.1576, 0.6329], ["Al", 0.8745, 0.9742, 0.7254], ["Mg", 0.5795, 0.7329, 0.4656], ["Al", 0.1239, 0.0957, 0.4293], ["O", 0.8475, 0.1848, 0.3321], ["O", 0.6816, 0.1312, 0.8013], ["Al", 0.9975, 0.2618, 0.7016], ["O", 0.8185, 0.6591, 0.6399], ["O", 0.9787, 0.2744, 0.8309], ["O", 0.9053, 0.4777, 0.5137], ["O", 0.7075, 0.529, 0.7175], ["Al", 0.4673, 0.1045, 0.5041], ["O", 0.5083, 0.6679, 0.5347], ["O", 0.8447, 0.932, 0.601], ["O", 0.931, 0.0216, 0.7884], ["O", 0.1264, 0.2775, 0.7433], ["Al", 0.2109, 0.8714, 0.8329], ["O", 0.5363, 0.542, 0.4523], ["O", 0.9874, 0.714, 0.3746], ["O", 0.9171, 0.8516, 0.7189], ["O", 0.5798, 0.3559, 0.6394], ["Al", 0.3288, 0.6308, 0.3724], ["O", 0.2756, 0.7026, 0.5269], ["O", 0.844, 0.2251, 0.7302], ["Al", 0.4638, 0.211, 0.6793], ["Al", 0.4846, 0.724, 0.8495], ["O", 0.7139, 0.4106, 0.4339], ["Mg", 0.3794, 0.3909, 0.42], ["Al", 0.66, 0.1327, 0.734], ["O", 0.8131, 0.6832, 0.4495], ["O", 0.2104, 0.6783, 0.3632], ["Mg", 0.5347, 0.0044, 0.8435], ["O", 0.5407, 0.8788, 0.5956], ["Al", 0.9582, 0.7794, 0.4881], ["O", 0.6524, 0.5011, 0.5349], ["O", 0.695, 0.2837, 0.3391], ["O", 0.2869, 0.8692, 0.4383], ["O", 0.2837, 0.2945, 0.8227], ["Mg", 0.2562, 0.9862, 0.6025], ["Al", 0.3126, 0.5831, 0.7504], ["O", 0.1148, 0.1793, 0.5831], ["O", 0.6232, 0.8937, 0.852], ["O", 0.0807, 0.604, 0.6048], ["O", 0.7072, 0.8858, 0.7512], ["Al", 0.2913, 0.3185, 0.7244], ["O", 0.8205, 0.8119, 0.8396], ["Mg", 0.6057, 0.8126, 0.3444], ["O", 0.7166, 0.0366, 0.4027], ["Al", 0.8781, 0.3085, 0.5484], ["Al", 0.8275, 0.7098, 0.3807], ["Al", 0.4479, 0.9163, 0.4187], ["O", 0.4864, 0.0527, 0.3762], ["O", 0.708, 0.9268, 0.5018], ["Al", 0.6834, 0.4017, 0.7628], ["Al", 0.1983, 0.6128, 0.8517], ["Al", 0.9064, 0.8157, 0.6044], ["O", 0.9649, 0.4925, 0.3082], ["O", 0.2173, 0.5, 0.8085], ["O", 0.1353, 0.8298, 0.8928], ["O", 0.4163, 0.1764, 0.4597], ["O", 0.0723, 0.8586, 0.6213], ["Al", 0.6566, 0.1086, 0.3524], ["Al", 0.7678, 0.9207, 0.8185], ["O", 0.5366, 0.0091, 0.4736], ["O", 0.1293, 0.947, 0.8016], ["O", 0.0755, 0.721, 0.5031], ["Al", 0.4749, 0.9431, 0.6449], ["Al", 0.8603, 0.0354, 0.3643], ["O", 0.0312, 0.3245, 0.64], ["O", 0.2252, 0.0665, 0.3842], ["Al", 0.9551, 0.8611, 0.7931], ["O", 0.5952, 0.2064, 0.5428], ["O", 0.2708, 0.4698, 0.3947], ["Al", 0.0357, 0.5854, 0.3624], ["Al", 0.138, 0.5015, 0.6377], ["O", 0.808, 0.2326, 0.2467], ["O", 0.5536, 0.9668, 0.7072], ["Mg", 0.1783, 0.3169, 0.525], ["Al", 0.4482, 0.4471, 0.8132], ["Al", 0.2484, 0.8312, 0.5011], ["Mg", 0.2995, 0.1247, 0.7999], ["O", 0.9845, 0.4463, 0.4104], ["Al", 0.6732, 0.5229, 0.468], ["O", 0.1999, 0.259, 0.4583], ["O", 0.4742, 0.776, 0.4074], ["Al", 0.7784, 0.0649, 0.2684], ["O", 0.0205, 0.6668, 0.7011], ["O", 0.4435, 0.6554, 0.3212], ["Al", 0.6478, 0.3978, 0.368], ["Al", 0.7106, 0.0619, 0.4682], ["O", 0.4722, 0.3137, 0.3732], ["O", 0.4329, 0.7364, 0.7845], ["O", 0.9025, 0.0275, 0.2963], ["Al", 0.8759, 0.6823, 0.7125], ["O", 0.5909, 0.4254, 0.8102], ["Mg", 0.7327, 0.6165, 0.8398], ["O", 0.3491, 0.7085, 0.8833], ["Al", 0.1398, 0.3193, 0.81], ["O", 0.3572, 0.2119, 0.7308], ["O", 0.8201, 0.2356, 0.4825], ["Al", 0.4059, 0.7161, 0.5661], ["O", 0.309, 0.3756, 0.6613], ["O", 0.3069, 0.5835, 0.6095], ["O", 0.8659, 0.6064, 0.888], ["O", 0.0554, 0.9319, 0.4569], ["O", 0.5508, 0.5717, 0.6225], ["O", 0.5338, 0.1169, 0.6423], ["O", 0.2984, 0.8569, 0.6439], ["O", 0.4516, 0.6852, 0.6944], ["Mg", 0.1483, 0.8731, 0.3977], ["O", 0.3577, 0.3799, 0.5579], ["O", 0.8286, 0.1359, 0.5753], ["Mg", 0.0873, 0.3316, 0.4097], ["O", 0.3257, 0.9754, 0.5379], ["O", 0.0679, 0.4071, 0.5391], ["O", 0.8375, 0.4172, 0.7859], ["Al", 0.0867, 0.5774, 0.5343], ["O", 0.0417, 0.5151, 0.8816], ["Mg", 0.007, 0.5993, 0.7724], ["Al", 0.1181, 0.7437, 0.6476], ["Al", 0.4064, 0.5542, 0.6524], ["Al", 0.8499, 0.3289, 0.3059], ["H", 0.6531, 0.9147, 0.2043], ["H", 0.9028, 0.9499, 0.2827], ["H", 0.4288, 0.5816, 0.3], ["H", 0.7981, 0.2567, 0.2127], ["H", 0.1842, 0.816, 0.9195], ["H", 0.0092, 0.4194, 0.8789], ["H", 0.909, 0.5502, 0.8854], ["H", 0.9468, 0.6954, 0.8928]]}, "definitions": "The barrier for holes is the channel's valence edge less the insulator's, and that for electrons is the insulator's conduction edge less the channel's. By our own rule, the glass's valence edge passes over one filled level for every 20 anions, which in oxides usually puts it 0.2 to 0.7 eV under the highest, and with nitrogen can put it further. Its conduction edge passes over up to as many empty levels that are spread over fewer than ten atoms.", "run_times": ["r²SCAN and HSE06 on the channel in our DFT code, 2 runs (3 to 12 atoms): 10 to 58 s each on 16 vCPUs (AMD EPYC).", "melt, quench and vibrations of the glass with PET-MAD, 6 runs (120 atoms): 1,024 to 1,135 s each on 4 vCPUs (Intel Xeon).", "r²SCAN relaxation of the glass in our DFT code, 6 runs (120 atoms): 125 to 513 s each on 16 vCPUs (AMD EPYC, Intel Xeon).", "levels of the glass in our DFT code, once with HSE06 and twice with dielectric-dependent PBE0, 6 runs (120 atoms): 179 to 343 s each on 16 vCPUs (AMD EPYC, Intel Xeon).", "melt and quench of the film with PET-MAD, 16 runs (156 atoms): 2,537 to 3,203 s each on 4 vCPUs (AMD EPYC).", "relaxation of the sheet on the film with PET-MAD and D3, 16 runs (192 atoms): 415 to 857 s each on 4 vCPUs (AMD EPYC).", "r²SCAN+rVV10 relaxation of the stack in our DFT code, 16 runs (192 atoms): 64 to 201 s each on 16 vCPUs (AMD EPYC, Intel Xeon)."]}